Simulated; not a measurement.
{"formula": "CaLa3Al8", "space_group": "P3m1", "property": "orbital make-up of the electronic states", "method": {"name": "r²SCAN, with Löwdin's projections of the states", "program": "our DFT code", "known_error": "In our tests on 61 crystals, our DFT code and VASP agreed within 0.05 eV on a centre and 1 point on a share nine times in ten, but another choice of orbitals often changes a share by 10 to 60% of itself, and typically moves a centre by 0.1 eV, or by 0.3 for an early metal's d and 0.7 for a metal's p."}, "notes": ["Our DFT code projects the states on free atoms' orbitals, made orthogonal by Löwdin's method, and our own script averages over energy, so counts and shares are approximate.", "A shell's centre is the mean energy of the middle 80% of its filled states, over all its element's atoms, and its marks are the means around their 10% and 90% points. Its count includes its share of the bonds, so a formally empty shell has one too.", "Energies are from the Fermi level, and states are counted down to −12 eV, or −17 for La 5d and Al 3p. A shell may have gaps between its marks, so its centre is a mean and needn't be a level. Weight in a distant band can pull a mark far out, and the centre too.", "Densities of states are of both spins, and are converged to about 5%, except beside narrow peaks and in dips. Those at the Fermi level are averaged over about 0.1 eV, so beside a steep edge they take in its tail.", "The rest of the states lies in shells that aren't named, such as most elements' outer s, or in no orbital, as between the atoms. Most metals' empty p shells aren't projected on, so their neighbours' counts and shares take in part of that weight.", "The empty d shell of Ca is projected on for the shares, and not for the counts.", "The d shells of Ca and La are wide enough to take in part of the neighbours' states, so their weight in the filled states and at the Fermi level can be too high.", "The f shell of La is empty in the free atom, so its count is mixed in from other states, and its weight in the filled states and at the Fermi level depends much on the projection."], "caution": "The crystal's structure or ground state is in some doubt; see the notes after the results.", "structure": {"cell": {"a": 5.732, "c": 9.371}, "sites": [["Ca", "1a", 0, 0, 0], ["La", "1a", 0, 0, 0.3659], ["La", "1b", "1/3", "2/3", 0.5061], ["La", "1b", "1/3", "2/3", 0.8658], ["Al", "1c", "2/3", "1/3", 0.4293], ["Al", "1c", "2/3", "1/3", 0.9343], ["Al", "3d", 0.4964, 0.5036, 0.1822], ["Al", "3d", 0.8365, 0.1635, 0.684]], "relaxed_in": "r²SCAN", "starting_structure": "a calculated one from the Alexandria database"}, "values": {"filled_shells": {"La 5d": {"electrons_per_atom": 2.4, "centre_eV": -2.0, "lower_mark_eV": -5.5, "upper_mark_eV": -0.3}, "La 4f": {"electrons_per_atom": 0.2, "centre_eV": -1.29, "lower_mark_eV": -3.8, "upper_mark_eV": -0.2}, "Al 3p": {"electrons_per_atom": 2.1, "centre_eV": -2.74, "lower_mark_eV": -6.6, "upper_mark_eV": -0.6}}, "states_at_the_fermi_level_per_eV_per_atom": 0.55, "mean_states_per_eV_per_atom_in_ranges_from_the_fermi_level": {"−1.5 to 0 eV": 0.57, "−0.3 to 0 eV": 0.6, "0 to 0.3 eV": 0.58, "0 to 1.5 eV": 0.57}, "shares_at_the_fermi_level_percent": {"Al 3p": 40, "La 5d": 35, "Ca 3d": 8, "La 4f": 5, "the rest": 13}, "states_at_the_fermi_level_per_eV_per_atom_of_its_element": {"Ca 3d": 0.5, "La 5d": 0.76, "La 4f": 0.1, "Al 3p": 0.33}}, "ground_state": {"method": "r²SCAN", "program": "our DFT code", "energy_above_hull_meV_per_atom": 25, "magnetic_order": "none"}, "notes_on_the_results": {"notes": ["Within 1.5 eV of the Fermi level the density of states, per eV and atom and averaged over about 0.1 eV, is highest (0.96) at +1.40 eV. Within 1.5 eV of the Fermi level it is lowest (0.32) at +0.55 eV.", "The remaining notes are on the crystal's structure and ground state.", "Another structure of this formula, one from Alexandria in space group R3m, lies 21 meV per atom below the crystal."]}, "run_times": {"this_property": ["Our DFT code, r²SCAN single point with density of states, 2 runs (12 atoms, 196 k-points, 1,183-point k-mesh for the density of states): 29 to 58 s each on 16 vCPUs (Intel Xeon).", "Of these, the runs added for the analysis of the shells (methods run: r²SCAN) used 7.7 vCPU-minutes.", "Of these, the runs added for the analysis of the Fermi level (methods run: r²SCAN) used 15 vCPU-minutes.", "A calculation may also rest on runs that weren't added for it."]}}